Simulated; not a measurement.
{"property": "capture of carriers at a defect's level", "host": "Hf₀.₅Zr₀.₅O₂ in hafnia's polar orthorhombic form, with Hf and Zr in alternate (001) planes", "formula": "HfZrO4", "space_group": "Pc", "defect": "La on a site of Hf next to W on a site of Hf", "symbol": "La_Hf–W_Hf", "level": "(0/-1)", "series": ["Capture at the levels of La_Hf–W_Hf in Hf₀.₅Zr₀.₅O₂ in hafnia's polar orthorhombic form, with Hf and Zr in alternate (001) planes", "Capture at the (0/-1) level of La_Hf in Hf₀.₅Zr₀.₅O₂ in hafnia's polar orthorhombic form, with Hf and Zr in alternate (001) planes, alone and with a neighbouring defect", "Capture at the (0/-1) level of W_Hf in Hf₀.₅Zr₀.₅O₂ in hafnia's polar orthorhombic form, with Hf and Zr in alternate (001) planes, alone and with a neighbouring defect"], "method": "Every value is calculated by DFT, and not measured, in our plane-wave PAW DFT code. Each is under its method's name: the screened hybrid HSE06; DD-r²SCAN, which is r²SCAN with a share of 1/ε∞ = 0.205 of unscreened exact exchange; the middle-range hybrid HISS; or plain r²SCAN, whose gap is too narrow. The cell has 144 sites, on r²SCAN's lattice, with one mean-value k-point and smooth cutoffs centred on 510 eV (HSE06 and HISS) and 540 eV (DD-r²SCAN and r²SCAN). Each charge's start came from a search of many sites, shapes and spins in r²SCAN and HSE06, on an earlier build. HSE06 relaxed those starts. To find two states that a downhill path joins, one charge's structure is then given the other charge and relaxed. Each method relaxed both states at those spins, and followed each along the line through the minima, with closed shells kept unpolarised. Lower electronic states were searched for at both minima's structures, and not at the other points. The points take a looser SCF tolerance than the default, which moved a test's energy by under 0.2 meV. Where the carrier leaves its orbital on the defect, the difference of the two curves is extended as a straight line. Levels have Kumagai and Oba's correction (Phys. Rev. B 89, 195205), and count from that method's own band edges. The ions beyond the cell are added, as a second vibration that a point charge displaces, to the relaxation energies, Huang–Rhys factors, light, barriers and cross-sections. Cross-sections follow Alkauskas, Yan and Van de Walle (Phys. Rev. B 90, 075202), on each method's anharmonic curves. All take HSE06's electron–phonon coupling with the bands within 26 meV of the edge, uncorrected for the cell's charge, and a point charge's Sommerfeld factor at HSE06's harmonic mean mass. That analysis is by our own code. There is no spin–orbit coupling, dispersion term, vibrational entropy or narrowing of the gap by vibrations.", "lab_check": {"result": "This kind missed most of the marks that were set before it was compared with measurements. Only its levels passed. The figures are HSE06's, mostly for Si, Ge and GaN, and no gate oxide or silicon nitride was checked.", "levels": "Passed in HSE06 and DD-r²SCAN, and missed in the other two. 55 of 57 were found, and missed by 0.13 eV on average (10% of the gap), and by up to 0.67. DD-r²SCAN's missed by 0.13, HISS's by 0.18 and r²SCAN's by 0.28. Differences within a host missed by 0.14 eV, which is 90% of their mean size, though those over 0.2 eV had the right sign in 93% of pairs. The only three in oxides (Ga₂O₃ and ZnO) were all about 0.4 eV too shallow (34 to 71% of their depth). HSE06's gaps of GaN and AlN are 8% too narrow, and the other hybrids' 5 to 16% too wide. Oxides' gaps may be further off.", "relaxation_energies": "Missed. 20 were too large by 0.17 eV on average (53% of the measured mean), as an offset and not a factor, and the other hybrids' were larger still. In GaN about 0.07 eV of that comes from how the measured ones are defined. Changes within a host were good to 28%, and those over 0.1 eV had the right sign in 96% of pairs. Ten phonon energies were 37% too low, largely as they leave out the ions beyond the cell.", "light": "Missed. All 16 energies were too low, by 0.45 eV on average (17%; DD-r²SCAN's missed by 12% and HISS's by 11%) and by up to 1.3 in ZnO, though changes over 0.2 eV within a host all had the right sign. Ten widths in GaN were within 11% on average, but their order was unreliable.", "cross_sections": "Missed badly. 30 of 44 got a value. The 16 that release under three times their relaxation energy were off by a median factor of 10, and by up to 10⁵. The other 14 were off by a median factor of about 6,000, and by up to 10¹⁰ or more, nearly all too low, as were all 7 at attractive centres.", "barriers": "Missed. The cross-sections' own had a value for only 11, which missed by 0.02 eV on average, or as much as their size. Of the 16 classical barriers on the curves, 8 were under 0.1 eV, and the rest were 0.12 to 2.3 eV. So a high barrier or a small cross-section here doesn't show that the real capture is slow."}, "known_error": "A random sample, of 69 levels of 25 defects, was repeated in HSE06 in a cell about twice as large, at one k-point. In gaps over 2 eV the levels moved by 0.3% of the gap on average, the relaxation energies by 1.5% of their mean and the barriers by 5% of theirs. In narrower gaps those were 1.3%, 7% and 27%, the last mostly in a few cases. Cross-sections typically moved under twofold, but at worst by over 10⁵ (in Ge). By the later, fuller set of those repeats, about one in nine distances between the minima, and one in seven Huang–Rhys factors, moved by 10% or more. Searching 26 crossings in all coordinates changed their barriers by about 20% of their mean, and lowered 5 by over 0.1 eV. In a small cell, VASP's HSE06 repeated 172 sums of the two relaxation energies to 0.3% of their mean in the wider gaps, and to 0.5% in the narrower. In one more it ended in another electronic state, and was 55% higher. A barrier that rests on an extended curve is rough. Searching 61 defects again, with three times the random moves, found a lower state at 7 of their 183 stable charges (4%).", "definitions": "Q is the mass-weighted distance along the straight line from the higher charge's minimum (x = 0) to the lower's (x = 1). A charge's relaxation energy is its energy at the other's structure above its own minimum. Its phonon energy is from the cell's curvature along Q about that minimum, and its Huang–Rhys factor counts the phonons in its relaxation. A barrier on the curves is the least classical energy at which the two states meet, with the carrier at its band's edge. Tunnelling or a crossing off the line can make a real activation energy far lower, and a repulsive centre's field adds to it. Marcus's is (released − λ)²/4λ, for the mean relaxation energy λ, where the two are within twofold. A capture is inverted if it releases more than the final charge's relaxation energy. Light's energies are vertical ones, between the level and that band's edge. They're given where they lie in the gap and both charges keep the carrier on the defect, and don't show that it glows. A width is at half height, for a Gaussian. It takes one vibration along the line for all those in the cell, and so is narrower than they would give wherever soft and stiff ones both take part. A cross-section is for direct capture by many phonons alone, into one final structure, and is the coefficient over √(3kT/m), with the density-of-states mass. It leaves out capture through excited or hydrogen-like states, other vibrations, Auger capture and light, so a real one can be far larger. The carrier is taken to be in its band, though many oxides trap holes by themselves. A host's atom between the sites, with an empty site beside it, has sometimes just swung aside by about 1 Å, with its bonds whole. A small v is a vacancy.", "notes_with_values_in_HSE06_unless_they_name_another_method": ["In this host HSE06 traps a hole with no defect, about 0.35 eV from its band's edge. So a defect binds one only by as much as its level is deeper than that.", "Some of these results are doubtful; see the notes after them."], "band_gap_eV": {"HSE06": 5.62, "DD-r²SCAN": 6.33, "HISS": 6.49, "r²SCAN": 4.47}, "level_above_valence_band_eV": {"HSE06": 3.75, "DD-r²SCAN": 4.0, "HISS": 4.19, "r²SCAN": 3.06}, "distance_between_the_minima_u½Å": {"HSE06": 1.6, "DD-r²SCAN": 1.62, "HISS": 1.58, "r²SCAN": 1.55}, "longest_move_of_an_atom_Å": {"HSE06": 0.12, "DD-r²SCAN": 0.12, "HISS": 0.12, "r²SCAN": 0.12}, "part_of_each_relaxation_energy_from_ions_beyond_the_cell_eV": 0.29, "states": [{"charge": 0, "net_spin_μB": 1, "structure_in_HSE06": "One W lies on a 7-fold site of Hf, with 7 O at 1.87 to 2.29 Å. One La lies on a 7-fold site of Hf, with 8 O at 2.22 to 2.95 Å. Those two atoms are 3.81 Å apart.", "relaxation_energy_eV": {"HSE06": 0.97, "DD-r²SCAN": 1.0, "HISS": 1.05, "r²SCAN": 0.89}, "phonon_energy_meV": {"HSE06": 48, "DD-r²SCAN": 49, "HISS": 52, "r²SCAN": 46}, "Huang_Rhys_factor": {"HSE06": 18.0, "DD-r²SCAN": 18.0, "HISS": 18.0, "r²SCAN": 16.0}}, {"charge": -1, "net_spin_μB": 2, "structure_in_HSE06": "One W lies on a 7-fold site of Hf, with 7 O at 1.98 to 2.31 Å. One La lies on a 7-fold site of Hf, with 8 O at 2.22 to 2.95 Å. Those two atoms are 3.83 Å apart.", "relaxation_energy_eV": {"HSE06": 0.97, "DD-r²SCAN": 1.02, "HISS": 1.07, "r²SCAN": 0.87}, "phonon_energy_meV": {"HSE06": 47, "DD-r²SCAN": 48, "HISS": 51, "r²SCAN": 45}, "Huang_Rhys_factor": {"HSE06": 18.0, "DD-r²SCAN": 19.0, "HISS": 19.0, "r²SCAN": 16.0}}], "electron_capture": {"reaction": "La_Hf–W_Hf(0) + e⁻ → La_Hf–W_Hf(-1)", "centre": "neutral", "energy_released_eV": {"HSE06": 1.87, "DD-r²SCAN": 2.33, "HISS": 2.3, "r²SCAN": 1.41}, "barrier_on_the_curves_eV": {"r²SCAN": 0.09}, "Marcus's_barrier_eV": {"HSE06": 0.21, "DD-r²SCAN": 0.43, "HISS": 0.36, "r²SCAN": 0.08}, "emitted_light_eV": {"HSE06": 0.9, "DD-r²SCAN": 1.32, "HISS": 1.23, "r²SCAN": 0.54}, "its_width_at_0_K_eV": {"HSE06": 0.55, "DD-r²SCAN": 0.57, "HISS": 0.6}, "absorbed_light_that_frees_the_carrier_eV": {"HSE06": 2.84, "DD-r²SCAN": 3.34, "HISS": 3.36, "r²SCAN": 2.3}, "direct_multiphonon_cross_section_at_300_K_cm²": {"HSE06": 4.2e-18, "DD-r²SCAN": 5.2e-20, "HISS": 2.5e-19, "r²SCAN": 5.9e-17}, "its_range_among_the_hybrids_in_decades": 1.9, "in_HSE06": {"coupling_eV_per_u½Å": 0.0075, "coupling_taken_at": "La_Hf–W_Hf(-1)", "Sommerfeld_factor_at_300_K": 1.0, "coefficient_at_300_K_cm³_per_s": 3.7e-11, "cross_section_cm²": {"150 K": 3.1e-18, "450 K": 7.4e-18}, "its_activation_energy_near_300_K_eV": 0.03}}, "hole_capture": {"reaction": "La_Hf–W_Hf(-1) + h⁺ → La_Hf–W_Hf(0)", "centre": "attractive", "energy_released_eV": {"HSE06": 3.75, "DD-r²SCAN": 4.0, "HISS": 4.19, "r²SCAN": 3.06}, "barrier_rests_on_an_extended_curve_in": "HSE06, DD-r²SCAN, HISS and r²SCAN", "barrier_on_the_curves_eV": {"DD-r²SCAN": "over 2.5", "HISS": "over 2.5"}, "Marcus's_barrier_eV": {"HSE06": 1.99, "DD-r²SCAN": 2.21, "HISS": 2.3, "r²SCAN": 1.35}, "emitted_light_eV": {"HSE06": 2.78, "DD-r²SCAN": 2.99, "HISS": 3.14, "r²SCAN": 2.17}, "its_width_at_0_K_eV": {"HSE06": 0.55, "DD-r²SCAN": 0.56, "HISS": 0.58, "r²SCAN": 0.53}, "absorbed_light_that_frees_the_carrier_eV": {"HSE06": 4.72, "DD-r²SCAN": 5.01, "HISS": 5.26, "r²SCAN": 3.93}, "doubts_on_the_cross_section": "In HSE06 the capture releases over three times its relaxation energy, where one vibration gives far too little, and other routes usually take over. An attractive centre often captures much faster through its hydrogen-like states.", "direct_multiphonon_cross_section_at_300_K_cm²": {"HSE06": "under 1e-24", "DD-r²SCAN": "under 1e-24", "HISS": "under 1e-24", "r²SCAN": "under 1e-24"}, "in_HSE06": {"coupling_eV_per_u½Å": 0.0018, "coupling_taken_at": "La_Hf–W_Hf(0)", "Sommerfeld_factor_at_300_K": 9.0}}, "agreement_between_methods": {"the_level_lies": {"in the gap's upper half": "HSE06, DD-r²SCAN, HISS and r²SCAN"}, "the_lower_barrier_on_the_curves_is": {"the electron's": "HSE06, DD-r²SCAN, HISS and r²SCAN"}, "the_electron's_capture_is": {"inverted": "HSE06, DD-r²SCAN, HISS and r²SCAN"}, "the_hole's_capture_is": {"inverted": "HSE06, DD-r²SCAN, HISS and r²SCAN"}, "range_of_λ_among_the_hybrids_as_percent_of_its_mean": 9}, "atoms_in_HSE06": {"orbital_that_takes_the_carrier": "By Löwdin's projections at x = 0.5 and one k-point, which can make like atoms differ, it has 68% on W1 (mostly d) and 5% on O1 (mostly p), and 1% on the half of the atoms that is furthest from the defect.", "bonds_and_near_distances_that_change_most_Å_from_0_to_-1": ["Hf1–O3 2.348 → 2.234", "O1–W1 1.869 → 1.983", "Zr1–O1 2.193 → 2.083", "O1–La1 2.456 → 2.374", "O3–W1 2.001 → 2.077", "O2–W1 1.952 → 2.026"], "columns": "atom | place at x = 0, in Å from the defect's middle | move to x = 1, in Å | moments at x = 0 and 1, in μB | Bader charges likewise", "nearest_atoms": ["W1 | 1.39 1.30 -0.02 | 0.01 0.03 0.01 | 0.75 1.50 | 2.87 2.49", "La1 | -1.39 -1.30 0.02 | 0.01 0.01 0.00 | 0.01 0.01 | 2.19 2.18", "O1 | 0.57 -0.14 -0.89 | -0.01 -0.11 0.03 | 0.06 0.08 | -1.25 -1.31", "O2 | 1.82 0.35 1.63 | 0.06 -0.07 0.03 | 0.01 0.03 | -1.30 -1.33", "O3 | 2.31 2.57 -1.26 | 0.08 0.09 -0.01 | 0.02 0.05 | -1.32 -1.35", "O4 | 3.08 0.35 -0.69 | 0.02 -0.04 -0.08 | 0.02 0.04 | -1.32 -1.34", "O6 | 2.58 2.67 1.22 | -0.02 0.01 0.02 | 0.02 0.03 | -1.36 -1.36", "O7 | -2.31 0.48 -0.92 | 0.00 0.01 0.00 | 0.00 0.00 | -1.35 -1.35", "O8 | -0.24 2.29 -1.28 | 0.00 0.01 -0.03 | 0.00 0.02 | -1.35 -1.36", "O9 | -2.80 -2.54 1.35 | 0.00 0.00 0.01 | 0.00 0.00 | -1.37 -1.37", "O10 | -0.70 -0.37 2.09 | 0.00 0.00 0.02 | 0.00 0.00 | -1.34 -1.34", "O11 | -0.13 -2.82 -1.35 | -0.01 -0.04 0.01 | 0.00 0.00 | -1.39 -1.39", "O12 | -3.01 -2.52 -1.35 | 0.00 0.00 0.00 | 0.00 0.00 | -1.37 -1.38", "Hf1 | 3.99 3.66 -0.03 | -0.01 -0.01 -0.01 | 0.00 0.01 | 2.78 2.77", "Zr1 | 1.03 -1.41 -2.61 | -0.01 0.04 0.06 | 0.01 0.02 | 2.74 2.73"]}, "curves_in_HSE06": {"columns": "x | Q in u½Å | the cell's energy in eV above its own minimum, of La_Hf–W_Hf(0) | of La_Hf–W_Hf(-1). Brackets mark a point that the curve leaves out, as one charge's electrons are changing their state there or before it, and a dash one that wasn't obtained.", "points": ["-1.83 | -2.94 | 2.608 | –", "-1.36 | -2.18 | 1.408 | (3.245)", "-0.90 | -1.45 | 0.608 | (2.427)", "-0.45 | -0.72 | 0.145 | 1.432", "0.00 | 0.00 | 0.000 | 0.687", "0.25 | 0.40 | 0.044 | 0.386", "0.50 | 0.80 | 0.175 | 0.171", "0.75 | 1.20 | 0.389 | 0.043", "1.00 | 1.60 | 0.683 | 0.000", "1.45 | 2.33 | 1.415 | 0.139", "1.94 | 3.11 | 2.482 | 0.598", "2.44 | 3.91 | (3.805) | 1.399", "2.96 | 4.75 | – | 2.600"]}, "host_crystal": {"primitive_cell_Å": ["0.0000 5.0511 0.0000", "-0.0077 0.0000 5.0781", "5.2654 0.0000 -0.0080"], "supercell_matrix": [[-2, 1, -1], [1, -2, -1], [-1, -2, 1]], "nearest_image_Å": 12.5, "means_over_directions_in_r²SCAN": {"optical_permittivity": 4.88, "static_permittivity": 23.6, "mean_longitudinal_optical_phonon_meV": 83}, "masses_of_one_band_and_valley_in_HSE06": {"electron": {"density_of_states": 1.8, "harmonic_mean": 1.8}, "hole": {"density_of_states": 2.5, "harmonic_mean": 1.7}}}, "notes_on_the_results": {"notes_with_values_in_HSE06_unless_they_name_another_method": ["This La_Hf–W_Hf(-1) lies 0.04 eV above the lowest that was found at that charge. The level between the two charges' lowest states is at 3.71 eV from the valence band's edge.", "When the lowest La_Hf–W_Hf(-1) was given a hole, it relaxed to a state 0.11 eV above the lowest La_Hf–W_Hf(0)."]}, "run_times": ["HSE06 relaxation and search for lower electronic states in our DFT code, 4 runs (144 atoms): 30 to 49 s each on one H100.", "HSE06 in our DFT code: both charges' relaxations, the points of both curves, and the searches for lower electronic states (144 atoms): 331 s on one H100.", "HSE06 relaxation of the perfect supercell, and band edges in the primitive cell, in our DFT code (144 atoms): 24 s on one H200.", "HSE06 electron–phonon couplings with the band edges in our DFT code (144 atoms): 201 s on one H100.", "DD-r²SCAN in our DFT code: both charges' relaxations, the points of both curves, and the searches for lower electronic states (144 atoms): 363 s on one H100.", "DD-r²SCAN relaxation of the perfect supercell, and band edges in the primitive cell, in our DFT code (144 atoms): 24 s on one H200.", "HISS in our DFT code: both charges' relaxations, the points of both curves, and the searches for lower electronic states (144 atoms): 545 s on one H100.", "HISS relaxation of the perfect supercell, and band edges in the primitive cell, in our DFT code (144 atoms): 34 s on one H200.", "r²SCAN in our DFT code: both charges' relaxations, the points of both curves, and the searches for lower electronic states (144 atoms): 1,987 s on 32 vCPUs (AMD EPYC 9755).", "r²SCAN relaxation of the perfect supercell, and band edges in the primitive cell, in our DFT code (144 atoms): 17 s on 32 vCPUs (AMD EPYC)."]}